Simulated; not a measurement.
{"formula": "C13H12Cl2O6Zn", "space_group": "P-1", "property": "effective masses", "method": {"name": "r²SCAN+rVV10 without spin–orbit coupling or phonons, as the bare bands' conductivity masses, averaged over each edge's carriers at 300 K", "program": "The DFT code and BoltzTraP2 26.3.1"}, "notes": ["A carrier's mass is the harmonic mean over directions.", "The distance to the next band is the least at one k-point, among the states within 0.1 eV of the edge.", "A density-of-states mass gives the effective density of states at 300 K, and can lie under the conductivity mass where a band isn't parabolic.", "Values are capped at 50 mₑ. A heavier mass is only rough, and the interpolation's noise can make it far too light.", "Coordinates of k are in the reciprocal axes of the conventional cell.", "The remaining notes are on the crystal's structure and ground state.", "In a crystal of molecules, the gap in r²SCAN+rVV10 was typically 35 to 45% narrower than by G₀W₀ in our tests."], "caution": "The crystal's structure or ground state is in some doubt; see the notes after the results.", "structure": {"cell": {"a": 7.297, "b": 7.479, "c": 14.488, "alpha": 104.85, "beta": 97.55, "gamma": 105.33}, "sites": [["Zn", "2i", 0.0977, 0.0174, 0.106], ["H", "2i", 0.0025, 0.511, 0.2085], ["H", "2i", 0.0381, 0.1563, 0.7092], ["H", "2i", 0.0537, 0.7615, 0.6868], ["H", "2i", 0.0854, 0.0117, 0.5996], ["H", "2i", 0.2079, 0.4478, 0.2475], ["H", "2i", 0.2304, 0.6962, 0.2579], ["H", "2i", 0.2357, 0.846, 0.8602], ["H", "2i", 0.317, 0.2791, 0.4455], ["H", "2i", 0.352, 0.5266, 0.8704], ["H", "2i", 0.3985, 0.0886, 0.4661], ["H", "2i", 0.4687, 0.8196, 0.0199], ["H", "2i", 0.4424, 0.6703, 0.4881], ["C", "2i", 0.101, 0.1568, 0.6453], ["C", "2i", 0.125, 0.3511, 0.0366], ["C", "2i", 0.1592, 0.5459, 0.2127], ["C", "2i", 0.1773, 0.3484, 0.9438], ["C", "2i", 0.2009, 0.5188, 0.1137], ["C", "2i", 0.2086, 0.7858, 0.7073], ["C", "2i", 0.3053, 0.5216, 0.9378], ["C", "2i", 0.3102, 0.8327, 0.8], ["C", "2i", 0.3721, 0.6808, 0.0175], ["C", "2i", 0.3959, 0.1569, 0.2665], ["C", "2i", 0.4435, 0.2277, 0.4504], ["C", "2i", 0.487, 0.1372, 0.1831], ["C", "2i", 0.5127, 0.2053, 0.3579], ["O", "2i", 0.0003, 0.1906, 0.0417], ["O", "2i", 0.1062, 0.1939, 0.8715], ["O", "2i", 0.2082, 0.1262, 0.2516], ["O", "2i", 0.3218, 0.681, 0.1028], ["O", "2i", 0.2931, 0.7671, 0.6307], ["O", "2i", 0.3802, 0.0915, 0.0981], ["Cl", "2i", 0.0202, 0.7334, 0.4286], ["Cl", "2i", 0.3534, 0.285, 0.6862]], "relaxed_in": "r²SCAN+rVV10", "starting_structure": "a measured one from the Crystallography Open Database"}, "values": {"electron_mass_mₑ": 5.8, "electron_masses_by_direction_mₑ": {"at 2° from a": 2.1, "at 14° from the normal to the ac plane": 39, "at 3° from the normal to the ab plane": "over 50"}, "electron_density_of_states_mass_mₑ": 6.1, "effective_density_of_conduction_states_at_300_K_per_cm3": 3.8e+20, "conduction_bottom_at": "zone-boundary point k = (0, 0.5, 0)", "distance_to_the_next_conduction_band_eV": 0.26, "hole_mass_mₑ": 34, "hole_masses_by_direction_mₑ": {"at 19° from [1−11]": 21, "at 20° from [110]": 37, "at 32° from [011]": "over 50"}, "hole_density_of_states_mass_mₑ": 14, "effective_density_of_valence_states_at_300_K_per_cm3": 1.3e+21, "valence_top_at": "zone-boundary point k = (0.5, −0.5, 0)", "distance_to_the_next_valence_band_eV": 0.01}, "ground_state": {"method": "r²SCAN+rVV10", "program": "dft", "energy_above_hull_meV_per_atom": 298, "magnetic_order": "none"}, "notes_on_the_results": {"notes": ["Electrons, whose edge lies at the zone-boundary point k = (0, 0.5, 0): 2.08 mₑ at 2° from a, 39.2 at 14° from the normal to the ac plane and 100 at 3° from the normal to the ab plane, with a harmonic mean of 5.82. Their density-of-states mass, with all bands and valleys, is 6.10 mₑ. At the edge's own wavevector, the next band lies 0.40 eV higher. Among the states within 0.1 eV of the edge, that vertical distance falls to about 0.26 eV.", "Holes, whose edge lies at the zone-boundary point k = (0.5, −0.5, 0): 20.8 mₑ at 19° from [1−11], 37.4 at 20° from [110] and 68 at 32° from [011], with a harmonic mean of 33.5. Their density-of-states mass, with all bands and valleys, is 13.7 mₑ. At the edge's own wavevector, the next band lies 0.09 eV lower. Among the states within 0.1 eV of the edge, that vertical distance falls to about 0.01 eV.", "The remaining notes are on the crystal's structure and ground state.", "The crystal's relaxation moved far from the starting structure.", "Its volume ends 6% smaller than in the measured structure from which it began. The calculation leaves out thermal and zero-point expansion."], "on_the_method": {"known_error": "We have no test on crystals of molecules or on bands as narrow as its electrons' and holes', whose masses depend strongly on the functional, and whose real carriers often hop as small polarons."}}, "run_times": {"this_property": ["r²SCAN+rVV10 single point with band energies, 5 runs (68 atoms, 18 k-points): from 20 s (bands at 50 k-points) to 3.3 min (bands at 320 k-points) on 16 vCPUs, summing to 7.3 min.", "BoltzTraP2, band interpolation and Boltzmann transport (68 atoms, 7 bands, 314 irreducible k-points): 3 s on 4 vCPUs (AMD EPYC).", "Together these used 2.0 vCPU-hours."]}}